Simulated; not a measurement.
{"formula": "FeB", "space_group": "Pnma", "property": "barrier to an atom's migration", "of": {"atom": "B", "mechanism": "vacancy", "path": "the easiest that leads in all three directions"}, "method": {"name": "r²SCAN in a supercell, on paths from nudged elastic bands in the learned potential PET-OMat", "program": "The DFT code, with UPET 0.3.1 and ASE 3.30 for the paths", "known_error": ""}, "notes": ["The barrier is the least energy, above the lowest form of one isolated vacancy, at which the hops that were found join into one network in three directions. The energy to make the vacancy, its binding to other defects, and zero-point motion are left out.", "The supercell has 96 atoms and repeats every 8.1 Å, with the crystal's lattice held. The vacancy is neutral, since the crystal is a metal.", "The potential's own figures and the size corrections come from structures that the learned potential PET-OMat relaxed and DFT didn't. The potential was trained on PBE.", "Each energy has its own size correction, for the strain between the defect and its periodic copies, which the potential finds in a cell of 192 atoms.", "The search follows a limited number of forms and hops, and can miss a lower path.", "Fixed settings of the search for hops, unless a run says otherwise: BFGS relaxes the defect's forms to 0.015 eV/Å or for 150 steps, whichever comes first. Each hop is first relaxed halfway along, in up to 5 of the roomiest ways past the atoms in between. Only hops that may bear on a barrier, and a few more, get a band, by one of those ways. Another way gets one only if its middle lies below that band's top, so a lower way can be missed. A band starts with 5 to 9 images between its ends, and has springs of 1 eV/Å² and the improved tangent. FIRE moves it to 0.3 eV/Å or for 25 steps, and then, with its top image climbing and looser limits for the others, to 0.04 eV/Å or for 80 steps. A band that passes a resting place is split there. A top image that hasn't settled is then moved on its own, by BFGS. A hop is given up if its ends relax to other places, if over 0.12 eV/Å is left on its top image, or if an atom jumps over 2.2 Å between images. In a larger cell BFGS relaxes each form and saddle to 0.01 eV/Å or for 110 steps, with a saddle kept from moving along its unstable mode, or along its band if none is found. It counts as lost there if its fastest atom's distance to one of its 4 nearest neighbours changes by over 0.3 Å. Any band still running 120 minutes into the search is stopped, and so is any relaxation at 180 minutes.", "Fixed settings of the denser bands in PET-OMat: up to 12 hops that still have no saddle, and may decide the easiest path or the barrier that was asked for, get such bands from two starts, and keep the lower. Those have 7 to 35 images between their ends, whatever number the run has set, and springs of 5 eV/Å². FIRE moves them whole for up to 250 steps, and only then do their top images climb, by BFGS. They are given up 220 minutes into the search, and in this potential the search's other two limits on time are 180 minutes longer than usual.", "Fixed settings of DFT's correction of a hop: it takes up to 10 quasi-Newton steps, which start from the potential's force constants and move no atom over 0.2 Å. They end once the next is predicted to change the energy by under 0.02 eV, or 0.06 after the last that is allowed, and that change is added. A saddle whose first forces reach 0.15 eV/Å (rms) is also tested by a step off it, if any step is left.", "The remaining notes are on the crystal's structure and ground state.", "A real form can lie above another if it is made at high pressure or temperature. DFT can also misrank two forms, as r²SCAN puts rutile above anatase, and hcp Co above bcc.", "r²SCAN puts the magnetic metals Cr, Fe and Co too low in energy beside many of their compounds, so one that has been made can seem unstable, most of all where that element is among its competing phases.", "r²SCAN can give a metal moments that are too large, or that the real one lacks, and can choose the wrong order."], "caution": "Some of these results are doubtful; see the notes after them.", "structure": {"cell": {"a": 5.488, "b": 2.926, "c": 4.05}, "sites": [["Fe", "4c", 0.1806, 0.25, 0.1207], ["B", "4c", 0.0357, 0.25, 0.6155]], "relaxed_in": "r²SCAN", "starting_structure": "a measured one from the Crystallography Open Database"}, "values": {"barrier_in_all_three_directions_eV": 2.53, "hops_calculated_in_DFT": [{"between": "two B sites", "length_Å": 2.95, "direction": "along ⟨201⟩", "saddle_above_the_lowest_form_eV": 2.53}], "neighbours_of_the_moving_atom": {"at_the_limiting_saddle": "3 Fe at 1.81 to 1.96 Å, 2 more Fe at 2.21 to 2.39 Å and 4 B at 2.39 to 2.56 Å", "nearest_other_atom_there": "B at 2.93 Å", "nearest_Fe_there_had_they_not_moved": "1.50 to 1.85 Å", "nearest_Fe_when_it_is_on_its_lattice_site": "7 at 2.14 to 2.19 Å"}, "size_correction_in_the_barrier_eV": -0.01, "by_the_learned_potential_alone": {"barrier_in_all_three_directions_eV": 2.15, "energies_along_the_limiting_hop_without_size_correction_eV": [0.0, 0.69, 1.73, 2.17, 1.78, 0.65, 0.01], "limiting_hop_bows_by_Å": 0.3}}, "ground_state": {"method": "r²SCAN", "program": "dft", "energy_above_hull_meV_per_atom": 20, "magnetic_order": "antiferromagnetic"}, "notes_on_the_results": {"notes": ["The path also needs 1 other kind of hop, with a lower saddle, which this calculation left to the potential.", "The supercell's net moment is 0.7 μB with the vacancy at rest, and 1.1 at the saddle. Each was started from one pattern of spins, and other states of the spins or orbitals, which weren't searched, could shift the barrier.", "On the potential's vacancy and saddle, r²SCAN found forces of 0.49 eV/Å (rms). Relaxing them in r²SCAN moved atoms by up to 0.10 Å. That took 2 steps for the vacancy and 2 steps for the saddle.", "Of 8 candidate hops, the potential has a finished band for 7. With no correction for the cell's size, it has the limiting hop's top at 2.17 eV. The lowest hops that this calculation left to the potential are one of 1.78 Å, with its top at 0.63 eV; one of 3.43 Å, at 2.76 eV; one of 4.05 Å along c, at 2.92 eV. Those with no finished band include one of 3.46 Å, whose roughly relaxed middle lies at 3.31 eV.", "The easiest path, which crosses the crystal along b, takes 0.73 eV, by a calculation that rests partly on structures which only the potential relaxed.", "To the potential this lattice is stretched, with a mean tension of 4.3 GPa, which can shift its own values. PET-OMat takes no spins as input, and learned mostly from parallel ones.", "In the supercell the potential has 0.63 eV for the saddle that limits its own easiest path, and on the same structures, with no atom moved, a second potential, MACE-MPA-0, has 0.55 eV.", "The remaining notes are on the crystal's structure and ground state.", "The crystal lies 20 meV per atom above another structure of this formula, one from the Materials Project in space group Cmcm.", "In its magnetic order, a distortion strains the crystal by up to 0.3% and shifts atoms by up to 0.04 Å, which is averaged out in the structure that is given."]}, "run_times": {"this_property": ["The learned potential PET-OMat, relaxations and nudged elastic bands for a vacancy's hops, then single points of the smaller cell in MACE-MPA-0 (95 atoms, at least 7 paths, minima and saddles relaxed again with 191 atoms): 7.2 min on 16 vCPUs (AMD EPYC).", "The learned potential PET-OMat, finite-difference Hessian to precondition DFT's steps, 2 runs (95 atoms): 68 to 73 s each on 4 vCPUs (AMD EPYC).", "r²SCAN single point, 7 runs (95 atoms, 72 k-points, spin-polarised): 3.5 to 5.4 min each on 16 vCPUs (AMD EPYC), summing to 29 min.", "Together these used 9.7 vCPU-hours."]}}